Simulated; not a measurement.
{"formula": "Bi2Ge0.75Mn0.25Te4", "space_group": "R-3m", "property": "random alloy", "of": {"alloy": "Bi2Ge1-xMnxTe4", "x": 0.25}, "method": {"name": "r²SCAN+rVV10 on a special quasirandom cell of 112 atoms, at 0 K and without the entropy of mixing; the gap is HSE06's without spin–orbit coupling, from that cell's highest filled level to its lowest empty one", "program": "The DFT code, and icet 4.0 for the arrangement", "known_error": "We have no test on such alloys, and in our tests on seven alloys with a gap and no moments, whose interaction parameters were between 0 and 0.25 eV, those lay 0.03 eV from measured or fitted values on average, usually above."}, "notes": ["In our tests two codes' mixing energies differed by up to 1.3 meV per atom, which here would be 0.05 eV in the interaction parameter.", "Without a U, r²SCAN's gap in a compound with moments on an open d shell can be several times too narrow, or missing.", "r²SCAN+rVV10 can choose the wrong magnetic order for an end member, or give one to a crystal that really has none.", "Spin–orbit coupling is left out, which may narrow the gap.", "The cell holds only 4 Mn atoms, so it is a rough stand-in for a random alloy.", "The distances are means over each shared site's 6 nearest atoms."], "structure": {"cell": {"a": 4.33, "c": 41.787}, "sites": [["Bi", "6c", 0, 0, 0.4224], [{"Ge": 0.75, "Mn": 0.25}, "3a", 0, 0, 0], ["Te", "6c", 0, 0, 0.1307], ["Te", "6c", 0, 0, 0.2947]], "relaxed_in": "r²SCAN+rVV10", "starting_structure": "one between the relaxed Bi2GeTe4 and Bi2MnTe4, both begun in the structure of Bi2GeTe4, which is a calculated one from the Materials Project"}, "values": {"band_gap_eV": null, "mixing_energy_meV_per_atom": -1.3, "interaction_parameter_eV_per_shared_site": -0.048, "formation_energy_eV_per_atom": -0.233, "net_spin_moment_μB_per_atom": 0.0, "mean_sizes_of_spin_moments_in_atomic_spheres_μB": {"Mn": 4.45}, "density_g_per_cm3": 7.32, "volume_Å3_per_atom": 32.3, "volume_above_vegards_law_percent": -0.2, "mean_nearest_neighbour_distances_Å": {"Ge–Te": 2.99, "Mn–Te": 2.93}}, "ground_state": {"method": "r²SCAN+rVV10", "program": "dft", "energy_above_hull_meV_per_atom": 18}, "notes_on_the_results": {"notes": ["Its gap in HSE06 has no value. The magnetic cell is over our size limit for HSE06, of about 1370 valence electrons.", "Among measured and predicted phases the hull is of Bi2Te3 (R-3m), BiGeTe3 (P-31m), MnTe (P4/nmm) and Ge, and lies 19 meV per atom below the end members in this structure, from which the mixing energy is taken.", "The cell's spins were started in the antiferromagnetic order that was found for Bi2MnTe4. No other start was tried, so a lower state may exist, and a real alloy's spins may be disordered. The mixing energy is taken from each end member's own lowest state, which for Bi2GeTe4 has no moments.", "The search for the arrangement kept half of the Mn atoms on the sites of each direction of spin, as a random alloy has them on average.", "The structure is the supercell's average, in Bi2GeTe4's symmetry, and the atoms lie up to 0.06 Å from its sites. A learned potential took the relaxation's first steps, and DFT finished it.", "The formation energy is relative to rhombohedral Bi, diamond Ge, antiferromagnetic δ-Mn (lower in r²SCAN+rVV10 than its usual form) and trigonal Te.", "The MnTe on the hull lies 12 meV per atom below its usual form, which is in space group P6_3/mmc (COD 1537607)."]}, "run_times": {"this_property": ["r²SCAN+rVV10 single point, 2 runs (7 atoms): 4 s (64 k-points) and 17 s (49 k-points, spin-polarised) on 4 vCPUs.", "r²SCAN+rVV10 single point (112 atoms, 12 k-points, spin-polarised): 16 min on 16 vCPUs (Intel Xeon).", "r²SCAN+rVV10 relaxation, 2 runs (7 atoms, 7 steps): 17 s (196 k-points) and 20 s (49 k-points) on 4 vCPUs (Intel Xeon).", "r²SCAN+rVV10 relaxation (112 atoms, 9 k-points, spin-polarised, 7 steps): 20 min on 32 vCPUs (Intel Xeon).", "r²SCAN+rVV10 single point with band energies, 4 runs: from 5 s (7 atoms, 98 k-points, bands at 89 k-points) to 51 min (112 atoms, 12 k-points, bands at 61 k-points, spin-polarised) on 16 vCPUs, summing to 1.7 h.", "r²SCAN+rVV10 single point with band energies, 2 runs (7 atoms, 98 k-points): 9 s (bands at 50 k-points) and 20 s (bands at 11 k-points) on 4 vCPUs (AMD EPYC).", "r²SCAN+rVV10+SOC single point with band energies (7 atoms, 64 k-points, bands at 9 k-points): 28 s on 4 vCPUs (Intel Xeon Platinum 8488C).", "r²SCAN+rVV10+SOC single point with density of states (7 atoms, 100 k-points, 800-point k-mesh for the density of states): 2.4 min on 4 vCPUs (Intel Xeon 6975P-C).", "The learned potential PET-OMat, first guess at the structure, which DFT may not use (7 atoms): 15 s on 4 vCPUs (AMD EPYC).", "r²SCAN+rVV10 single point, 8 runs (spin-polarised): from 6 s (7 atoms, 64 k-points, light settings) to 19 s (7 atoms, 200 k-points) on 4 vCPUs (AMD EPYC), summing to 79 s.", "r²SCAN+rVV10 single point, 3 runs (spin-polarised, light settings): from 8 s (14 atoms, 32 k-points) to 16 s (28 atoms, 32 k-points) on 16 vCPUs (AMD EPYC), summing to 33 s.", "r²SCAN+rVV10 relaxation, 2 runs (7 atoms, 49 k-points, spin-polarised): 12 s (5 steps) and 17 s (8 steps) on 4 vCPUs (AMD EPYC).", "r²SCAN+rVV10 relaxation, 4 runs (spin-polarised): from 13 s (7 atoms, 100 k-points, 6 steps) to 15 s (7 atoms, 200 k-points, 6 steps) on 16 vCPUs (AMD EPYC), summing to 58 s.", "r²SCAN+rVV10 single point with band energies, 3 runs (14 atoms, 100 k-points, spin-polarised): from 13 s (bands at 12 k-points) to 28 s (bands at 58 k-points) on 16 vCPUs (AMD EPYC), summing to 61 s.", "The learned potential PET-OMat, relaxations of the shaken end members, with the choice of their supercell (112 atoms): 85 s on 4 vCPUs (Intel Xeon).", "icet and the learned potential PET-OMat, search for a special quasirandom structure, and its relaxation to start DFT from, 2 runs (112 atoms): 35 s to 3.4 min each on 4 vCPUs.", "Together these used 43 vCPU-hours.", "Of these, the runs added for a random alloy's supercell (methods run: r²SCAN+rVV10, a learned potential) used 43 vCPU-hours.", "A calculation may also rest on runs that weren't added for it.", "Its runs, timed or not, include those on its pure end members."]}}